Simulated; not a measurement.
{"material": "amorphous SiO₂/largely crystalline HfO₂ with an oxide layer of Ag", "family": "dipole layers between amorphous silica and largely crystalline hafnia", "design": {"dopant": "Ag", "codopant": null, "share": 50}, "added_cations_1e14_per_cm2": {"Ag": 7.26}, "method": "Learned potentials made this structure. NEP89 quenched the two films, and PET-MAD relaxed them, and then, with every mass set to 25 u, melted the middle of the stack at 5000 K, held it at 3200 K for 4.5 ps, cooled it to 1400 K in 9 ps and then to 100 K, and relaxed it. r²SCAN at 500 eV (PAW, Γ point, dipole correction) then relaxed it for up to 12 steps, towards 0.12 eV/Å. Atoms tagged 0 stayed where the potentials put them, and those tagged 2 moved as one body. The undoped stacks' and crystalline oxides' values were calculated beforehand in the DFT code, with the same PAW files. A threshold shift is the vacuum step of a blank, which is the same stack with a layer of HfO₂, less this stack's.", "check_against_measurements": "This method missed its check: for six elements, differences between mean shifts were 0.32 V off, where 0.25 was allowed and predicting no change gives 0.44. That supports a large change's direction, and not its size. The other quantities are unchecked. No measured shift was compared for Ag.", "limits": "There is no silicon channel, gate metal or fixed charge, and the layer was put at the interface by hand. The potentials have no explicit long-range electrostatics. PET-MAD's energies favour large dipoles more than r²SCAN's do, so it probably exaggerates differences between layers. The slab's free faces can set its gap. The melt's height is fixed by an assumed volume for each oxide, which the added thickness mostly repeats.", "note": "This is one small glass. Its step scatters from glass to glass by 0.6 to 1.2 V, depending on the layer, so only the mean of many is a prediction. A state's shares are as the DFT code divides it among the atoms, and another division would give other shares.", "zero_of_the_shifts": "The blank only adds HfO₂ to HfO₂, which should shift nothing, yet its vacuum step lies 0.26 ± 0.05 V from that of the stack with no layer, for an unknown cause. So the zero of these shifts is unsure by about that much, and those from the blank were mostly more negative than the measured ones.", "threshold_shift_of_all_cells_V": {"mean": -0.943, "standard_error": 0.082, "cells": 121, "mean_from_the_stack_with_no_layer": -0.669}, "r2SCAN": {"vacuum_step_hafnia_less_silica_eV": -2.582, "slab_gap_eV": 1.8, "highest_filled_state_shares": {"O": 0.55, "Si": 0.02, "Hf": 0.01, "Ag": 0.42}, "lowest_empty_state_shares": {"O": 0.36, "Si": 0.01, "Hf": 0.05, "Ag": 0.58}, "threshold_shift_V": 1.154, "largest_force_left_eV_per_angstrom": 0.39, "dopants": {"Ag": {"effective_coordination_number": 2.5, "oxygen_bond_angstrom": 2.235, "share_of_its_oxygens_on_Si": 0.42, "share_of_its_oxygens_on_Hf": 0.67}}, "Si_O_Si_bridges": 44, "oxygens_on_one_Si": 8, "O_O_bonds": 0}, "structure_from_the_learned_potentials": {"cell_angstrom": [10.5, 10.5, 29.0], "elements": "O Si Si Si O O O Si O O O Si Si O Si O Si Si Si O Si O O Si O O O Si Si O O O O O Si O O Si O O Si O O O O Si O O Si O O O O Si O Si O O O Si Si O O Si O O O O O O O O O O O O O O O Hf O O O Hf O O O Hf O O Hf O Hf O O O O Hf O O O Hf O O Hf O O Hf Hf Hf O O O Hf O Hf O O O O O Hf Hf Hf Hf O O O Hf Hf O O Hf O O O Hf Hf Hf O Hf O O O Ag Ag O Ag Ag Ag O Ag O O Ag Ag", "tags": "001111000001101110010001101001100011101001111100110101001111100011011110122121111112121212212111211222211221211221212212121221111222122211212221111111111111", "positions_angstrom": [[3.377, 3.662, 6.12], [4.443, 4.417, 7.104], [7.277, 6.714, 9.202], [5.73, 1.867, 11.715], [8.038, 6.79, 12.853], [2.273, 7.447, 12.098], [4.053, 10.207, 8.569], [3.452, 9.07, 7.566], [10.32, 10.194, 5.934], [0.429, 7.787, 7.217], [9.6, 4.135, 7.432], [3.664, 8.254, 12.346], [4.836, 10.024, 10.037], [0.727, 4.237, 5.476], [3.202, 4.447, 15.279], [4.698, 0.778, 11.022], [0.791, 7.279, 11.54], [1.226, 7.245, 8.565], [0.24, 4.218, 8.55], [3.619, 4.949, 13.795], [5.361, 7.169, 7.048], [0.87, 9.965, 8.389], [9.397, 2.346, 5.443], [8.73, 8.25, 12.87], [0.745, 1.288, 10.232], [4.699, 8.564, 6.662], [8.647, 4.363, 12.121], [9.644, 3.925, 5.845], [10.428, 0.563, 9.064], [3.492, 9.206, 13.625], [9.071, 10.428, 9.677], [4.219, 6.012, 6.981], [7.773, 5.666, 8.076], [6.551, 6.678, 6.056], [1.58, 2.098, 11.347], [5.475, 3.118, 10.678], [0.565, 3.14, 12.152], [0.819, 9.331, 6.888], [2.575, 2.952, 15.155], [2.749, 7.837, 8.404], [1.814, 3.294, 6.323], [8.257, 7.958, 9.522], [2.069, 1.132, 12.532], [7.242, 1.392, 11.692], [6.141, 4.952, 12.835], [4.591, 5.492, 12.623], [6.019, 4.172, 6.711], [0.948, 5.666, 8.662], [7.919, 9.429, 10.191], [6.422, 9.815, 9.729], [9.992, 1.498, 7.81], [10.303, 8.153, 12.477], [1.41, 1.772, 5.913], [4.079, 3.778, 10.236], [2.364, 9.515, 6.438], [7.235, 5.285, 6.566], [4.744, 7.091, 12.759], [2.745, 2.926, 10.608], [0.692, 7.778, 10.008], [10.146, 4.3, 11.496], [7.472, 5.5, 12.078], [4.112, 3.984, 8.629], [5.928, 7.349, 8.576], [10.37, 1.303, 6.229], [7.056, 5.878, 10.565], [0.347, 5.729, 11.663], [1.483, 3.366, 7.921], [5.187, 2.241, 13.213], [4.163, 8.822, 10.904], [10.056, 3.86, 9.94], [3.996, 5.132, 11.153], [8.346, 4.826, 5.45], [10.249, 1.579, 14.519], [3.359, 5.303, 21.74], [10.358, 0.052, 21.736], [8.636, 1.377, 19.95], [6.858, 7.83, 21.549], [5.403, 3.744, 19.062], [2.039, 5.367, 15.979], [3.51, 7.997, 19.435], [5.421, 9.024, 19.162], [1.627, 1.782, 19.746], [5.102, 9.77, 16.209], [10.359, 3.829, 23.125], [0.596, 9.618, 18.863], [8.607, 2.535, 23.497], [2.999, 4.517, 18.702], [1.608, 1.166, 22.019], [3.126, 9.692, 18.517], [5.108, 7.788, 23.505], [3.359, 3.828, 23.122], [3.461, 1.597, 17.776], [5.11, 1.165, 22.019], [3.484, 6.919, 17.713], [1.653, 6.946, 19.734], [6.802, 6.286, 17.952], [3.357, 2.577, 21.536], [1.678, 1.378, 14.443], [5.068, 1.33, 19.91], [1.612, 4.976, 23.556], [3.358, 0.05, 21.733], [8.608, 6.421, 22.036], [1.608, 2.535, 23.49], [8.322, 3.71, 18.969], [1.585, 5.761, 17.88], [8.609, 10.232, 23.553], [10.359, 5.305, 21.744], [6.926, 7.716, 19.435], [10.358, 9.085, 23.132], [1.604, 0.476, 17.894], [5.015, 6.57, 19.892], [5.108, 2.534, 23.491], [10.351, 2.58, 21.538], [8.758, 5.376, 17.911], [5.109, 4.974, 23.555], [10.127, 8.061, 19.388], [10.35, 7.832, 21.55], [8.606, 7.789, 23.511], [8.311, 4.747, 16.178], [6.857, 2.578, 21.537], [8.672, 8.846, 14.372], [8.608, 1.168, 22.022], [6.904, 2.336, 19.383], [5.111, 6.417, 22.033], [6.86, 3.827, 23.124], [8.375, 8.894, 18.915], [6.66, 1.237, 17.763], [10.286, 6.864, 17.725], [4.962, 0.108, 17.943], [3.359, 9.084, 23.128], [6.86, 5.304, 21.741], [1.61, 10.23, 23.55], [10.156, 2.626, 19.329], [5.107, 10.23, 23.551], [1.606, 7.789, 23.503], [8.61, 4.976, 23.557], [4.924, 5.378, 18.002], [3.533, 2.73, 19.415], [6.859, 9.083, 23.131], [10.43, 1.621, 17.675], [1.609, 6.418, 22.033], [6.859, 0.05, 21.736], [3.356, 7.828, 21.548], [8.634, 6.505, 19.921], [3.451, 8.073, 15.56], [6.629, 3.197, 14.655], [7.987, 9.208, 11.802], [8.578, 1.413, 13.217], [10.495, 9.361, 15.322], [9.37, 3.282, 15.305], [1.73, 10.491, 15.928], [4.742, 0.448, 14.242], [4.549, 4.564, 16.223], [0.188, 4.409, 18.446], [8.472, 0.905, 16.453], [6.9, 9.308, 15.321]]}, "structure_after_r2SCAN": {"cell_angstrom": [10.5, 10.5, 29.0], "elements": "O Si Si Si O O O Si O O O Si Si O Si O Si Si Si O Si O O Si O O O Si Si O O O O O Si O O Si O O Si O O O O Si O O Si O O O O Si O Si O O O Si Si O O Si O O O O O O O O O O O O O O O Hf O O O Hf O O O Hf O O Hf O Hf O O O O Hf O O O Hf O O Hf O O Hf Hf Hf O O O Hf O Hf O O O O O Hf Hf Hf Hf O O O Hf Hf O O Hf O O O Hf Hf Hf O Hf O O O Ag Ag O Ag Ag Ag O Ag O O Ag Ag", "tags": "001111000001101110010001101001100011101001111100110101001111100011011110122121111112121212212111211222211221211221212212121221111222122211212221111111111111", "positions_angstrom": [[3.377, 3.662, 6.12], [4.443, 4.417, 7.104], [7.278, 6.71, 9.19], [5.913, 1.872, 11.629], [8.093, 6.751, 12.812], [2.239, 7.476, 12.014], [4.053, 10.207, 8.569], [3.452, 9.07, 7.566], [10.32, 10.194, 5.934], [0.429, 7.787, 7.217], [9.6, 4.135, 7.432], [3.59, 8.322, 12.289], [4.889, 10.029, 9.998], [0.727, 4.237, 5.476], [3.277, 3.864, 14.948], [4.85, 0.8, 10.968], [0.749, 7.28, 11.494], [1.226, 7.245, 8.565], [0.24, 4.218, 8.55], [3.586, 4.712, 13.586], [5.361, 7.169, 7.048], [0.87, 9.965, 8.389], [9.397, 2.346, 5.443], [8.724, 8.227, 12.816], [0.719, 1.429, 10.137], [4.699, 8.564, 6.662], [8.624, 4.326, 12.118], [9.644, 3.925, 5.845], [10.428, 0.563, 9.064], [3.278, 9.418, 13.436], [9.121, 10.391, 9.727], [4.219, 6.012, 6.981], [7.773, 5.666, 8.076], [6.551, 6.678, 6.056], [1.606, 2.18, 11.246], [5.484, 3.191, 10.75], [0.575, 3.138, 12.146], [0.819, 9.331, 6.888], [2.907, 2.297, 14.731], [2.749, 7.837, 8.404], [1.814, 3.294, 6.323], [8.28, 7.935, 9.517], [2.257, 1.044, 12.144], [7.434, 1.46, 11.467], [6.124, 5.053, 12.852], [4.573, 5.529, 12.594], [6.019, 4.172, 6.711], [0.948, 5.666, 8.662], [7.931, 9.408, 10.16], [6.459, 9.794, 9.641], [9.992, 1.498, 7.81], [10.294, 8.21, 12.413], [1.41, 1.772, 5.913], [4.119, 3.872, 10.236], [2.364, 9.515, 6.438], [7.235, 5.285, 6.566], [4.552, 7.137, 12.934], [2.726, 3.131, 10.6], [0.639, 7.784, 9.978], [10.133, 4.294, 11.501], [7.47, 5.482, 12.051], [4.112, 3.984, 8.629], [5.928, 7.349, 8.576], [10.37, 1.303, 6.229], [7.053, 5.874, 10.551], [0.308, 5.74, 11.699], [1.483, 3.366, 7.921], [5.535, 2.143, 13.203], [4.245, 8.825, 10.9], [10.035, 3.904, 9.942], [4.101, 5.299, 11.056], [8.346, 4.826, 5.45], [10.689, 0.866, 14.108], [3.384, 4.785, 21.39], [10.382, -0.466, 21.387], [8.649, 0.859, 19.611], [6.882, 7.312, 21.2], [5.424, 3.214, 18.729], [1.997, 4.573, 15.714], [3.521, 7.457, 19.092], [5.457, 8.437, 18.726], [1.644, 1.278, 19.44], [4.956, 9.343, 15.872], [10.383, 3.311, 22.776], [0.625, 9.083, 18.61], [8.631, 2.017, 23.147], [3.032, 4.01, 18.413], [1.633, 0.648, 21.67], [3.158, 9.238, 18.385], [5.132, 7.27, 23.156], [3.384, 3.309, 22.773], [3.473, 1.096, 17.468], [5.134, 0.646, 21.67], [3.467, 6.391, 17.363], [1.673, 6.406, 19.414], [6.851, 5.71, 17.572], [3.381, 2.058, 21.186], [2.128, 0.608, 14.03], [5.1, 0.797, 19.575], [1.637, 4.457, 23.207], [3.383, -0.469, 21.384], [8.633, 5.903, 21.687], [1.632, 2.017, 23.141], [8.332, 3.163, 18.547], [1.609, 5.199, 17.547], [8.633, 9.714, 23.204], [10.384, 4.787, 21.394], [6.965, 7.154, 19.062], [10.382, 8.566, 22.782], [1.62, -0.048, 17.624], [5.048, 6.037, 19.548], [5.133, 2.016, 23.142], [10.375, 2.062, 21.189], [8.808, 4.82, 17.515], [5.133, 4.456, 23.206], [10.16, 7.502, 19.027], [10.374, 7.314, 21.201], [8.63, 7.271, 23.162], [8.642, 4.148, 15.746], [6.882, 2.06, 21.187], [8.668, 8.736, 14.342], [8.632, 0.65, 21.672], [6.935, 1.807, 19.015], [5.135, 5.898, 21.684], [6.884, 3.309, 22.775], [8.406, 8.322, 18.539], [6.651, 0.73, 17.401], [10.33, 6.319, 17.359], [4.961, -0.393, 17.662], [3.383, 8.565, 22.779], [6.885, 4.785, 21.392], [1.634, 9.712, 23.201], [10.169, 2.098, 18.976], [5.132, 9.712, 23.202], [1.63, 7.27, 23.154], [8.635, 4.458, 23.208], [4.942, 4.848, 17.681], [3.559, 2.22, 19.085], [6.883, 8.564, 22.782], [10.462, 1.1, 17.342], [1.633, 5.9, 21.684], [6.884, -0.468, 21.387], [3.381, 7.31, 21.199], [8.661, 5.958, 19.58], [3.279, 7.804, 15.326], [7.128, 3.009, 14.47], [7.919, 9.18, 11.786], [8.92, 1.136, 12.873], [10.543, 8.951, 15.275], [9.995, 2.735, 14.923], [1.917, 9.848, 15.755], [5.289, 0.465, 14.407], [4.593, 4.069, 15.916], [0.201, 3.892, 18.169], [8.382, 0.628, 15.804], [6.807, 8.77, 15.184]]}, "run_times": ["melt and quench of 2 cells with the learned potential PET-MAD, 64 runs (156 atoms): 2,082 to 5,046 s each on 4 vCPUs (AMD EPYC, Intel Xeon).", "r²SCAN relaxation, 124 runs (156 atoms): 103 to 966 s each on 16 vCPUs (AMD EPYC, Intel Xeon).", "HSE06 single point, 4 runs (156 atoms): 426 to 676 s each on 16 vCPUs (AMD EPYC, Intel Xeon)."]}